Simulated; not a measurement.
{"formula": "Li5Tl2", "space_group": "R-3m", "property": "optical response and colour of a metal", "method": {"name": "r²SCAN", "program": "dft", "known_error": "In our tests on 21 metals, its reflectance near 633 nm missed the measured one by 4 percentage points in the median, but by 19 to 28 in copper, TiN and AuAl₂, and in an earlier test by 38 in VN."}, "notes": ["The spectrum is that of independent particles, without local fields or spin–orbit coupling. The free electrons' damping isn't calculated, but taken as 0.1 eV. The transitions between bands are smeared by 0.1 eV, and their lifetimes, which would smooth peaks and dips, are left out.", "A reflectance is a flat surface's at normal incidence, and the colour is that of its mirror reflection in daylight. They and ε are means over polarisations. The film is free-standing and has that mean ε, and the sunlight is AM1.5G. The sphere is far smaller than the wavelength, and a value for a range is a mean over photon energy. The dip is the lowest clear local minimum from 390 to 750 nm, and its place is only rough.", "The lowest plasmon is taken as the first energy at which ε₁ rises through zero with an ε₂ under 2, or under 5 if that zero is sharp. The strongest peak of energy loss can lie far higher. Over 8 eV ε₁ often grazes zero, so the plasmon can be many eV wide, and another zero could have counted. Its energy hasn't been tested against measurement."], "structure": {"cell": {"a": 4.698, "c": 20.353}, "sites": [["Li", "3a", 0, 0, 0], ["Li", "6c", 0, 0, 0.146], ["Li", "6c", 0, 0, 0.2875], ["Tl", "6c", 0, 0, 0.4258]], "relaxed_in": "r²SCAN", "starting_structure": "a measured one from the Crystallography Open Database"}, "values": {"unscreened_plasma_energy_of_free_electrons_eV": 5.83, "least_unscreened_plasma_energy_over_polarisations_eV": 5.75, "polarisation_of_plasmon_and_onset": "none, as they are those of the mean ε", "lowest_plasmon_eV": 10.39, "interband_onset_eV": null, "reflectance_percent": {"450 nm": 34, "550 nm": 60, "633 nm": 70, "650 nm": 71}, "permittivity_at_633_nm": {"ε1": -8.2, "ε2": 7.3}, "dip_in_reflectance": {"wavelength_nm": 440, "reflectance_percent": 32}, "interband_ε2": {"0.5 eV": 60, "0.75 eV": 32, "1 eV": 23, "1.25 eV": 15, "1.5 eV": 11, "2 eV": 6.7, "3 eV": 10, "5 eV": 2.7}, "plasmonic_quality_−ε1/ε2_at_633_nm": 1.1, "colour_CIELAB": {"L*": 82, "a*": 1, "b*": 25, "C*": 25}, "sunlight_absorbed_by_an_opaque_piece_percent": 31, "daylight_through_a_10_nm_film_percent": 49, "width_of_hyperbolic_range_eV": 0.0, "absorption_of_a_small_sphere_in_water_um2_per_um3": {"400 to 700 nm": 32, "700 to 1350 nm": 4.5}, "mean_interband_ε2_from_800_to_2500_nm": 25}, "ground_state": {"method": "r²SCAN", "program": "dft", "energy_above_hull_meV_per_atom": 0, "magnetic_order": "none"}, "notes_on_the_results": {"notes": ["The free electrons' plasma energy is 5.83 eV (5.9 across c and 5.8 along c). The mean ε₁ first rises through zero at 2.84 eV, but with an ε₂ of 7.6 that is too damped to count as a plasmon. The lowest zero that is sharp, or has little loss, is the plasmon at 10.39 eV.", "Up to 8 eV, the mean ε₂ of the transitions between bands has local peaks of 62 at 0.5 eV and 11 at 3.1 eV. It is already over 1 at 0.3 eV, the lowest energy that is looked at, so no onset is given. A clear window, in which it stays under 1 just above the plasmon, is looked for only where the plasmon lies under 5 eV.", "At 633 nm, by axis, ε is −9.3 + 5.0i across c and −5.9 + 12i along c. Depending on the polarisation, it reflects 76% across c and 58% along c, a contrast of 18 points.", "Between 0.5 and 5 eV, a small sphere of it in water absorbs with its most prominent peak at 2.36 eV, where its cross-section for each volume is 53 μm² per μm³ and ε is −3.4 + 3.6i for the polarisation that absorbs most. By 5 eV that cross-section has risen further, to 193. The sphere's plasmon needs ε₁ near −3.5 and a small ε₂.", "From 2.72 eV to 3.45 eV, ε₁ is negative for one polarisation and positive for another. But to count as hyperbolic it has to be larger in size than ε₂ in both, and no such range is 0.05 eV wide. Within that stretch it comes nearest at 3.05 eV, where ε is 3.6 + 7.2i across c and −9.0 + 18i along c."]}, "run_times": {"this_property": ["r²SCAN single point with independent-particle optics (7 atoms, 500 k-points, 39 empty bands): 5.3 min on 4 vCPUs (AMD EPYC)."]}}